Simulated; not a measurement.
{"formula": "Mg2SbO2(AsO4)", "space_group": "Cmcm", "property": "refractive index and optical absorption", "method": {"name": "r²SCAN by independent particles, moved to HSE06's gap, without excitons, local fields, phonons or spin–orbit coupling", "program": "dft", "known_error": "In our tests on 54 crystals with direct gaps over 1.2 eV, it missed the refractive index measured below the gap by 3% on average, while Abbe numbers were about a quarter too high, and absorption near the edge was often only half the measured."}, "notes": ["If p, d or f levels of Sb form a band edge, spin–orbit coupling mixes them, which can brighten a weak or forbidden transition, though not one that parity forbids, and can shrink the spread between polarisations.", "Coordinates of k are in the reciprocal axes of the conventional cell.", "The remaining notes are on the crystal's structure and ground state.", "The gap in r²SCAN is typically 20 to 30% too narrow, by our tests."], "structure": {"cell": {"a": 7.891, "b": 12.325, "c": 5.33}, "sites": [["Mg", "8g", 0.1937, 0.0949, 0.25], ["Sb", "4c", 0, 0.4168, 0.25], ["As", "4c", 0, 0.8005, 0.25], ["O", "8e", 0.3378, 0, 0], ["O", "8f", 0, 0.1158, 0.0033], ["O", "8g", 0.1758, 0.7269, 0.25]], "relaxed_in": "r²SCAN", "starting_structure": "a calculated one from the Open Quantum Materials Database"}, "values": {"refractive_index_at_long_wavelengths": 1.84, "electronic_permittivity": 3.37, "refractive_index_at_589_nm": 1.87, "refractive_index_at_589_nm_by_polarisation": {"along a": 1.88, "along b": 1.82, "along c": 1.91}, "birefringence_at_long_wavelengths": 0.083, "birefringence_at_589_nm": 0.093, "abbe_number": 34, "onset_of_direct_absorption_at_1_per_μm_eV": 5.03, "onset_above_band_gap_eV": 0.64, "onset_of_direct_absorption_at_10_per_μm_eV": 5.63, "direct_absorption_at_589_nm_per_μm": 0, "efficiency_of_an_ideal_solar_cell_0.5_μm_thick_by_direct_absorption_percent": 0.0}, "ground_state": {"method": "r²SCAN", "program": "dft", "energy_above_hull_meV_per_atom": 35, "magnetic_order": "none"}, "notes_on_the_results": {"notes": ["Every transition is moved up by 0.75 eV, which makes the least direct gap 4.40 eV, as in HSE06. That is also its band gap, to within 0.02 eV.", "The transition across r²SCAN's least direct gap, at a point near k = (0.5, 0, 0), is weak: its Kane energy 2|p|²/m is 0.15 eV, as a mean over polarisations (0.00 along a, 0.46 along b and 0.00 along c). The first transition at that point whose mean Kane energy is 1 eV or more lies 0.88 eV higher.", "Direct absorption that is under 1 per μm, but can still matter in a thick piece, begins at the least direct gap of 4.40 eV.", "Some polarisation reaches 1 per μm at 4.43 eV, and at 5.22 eV all of them do, a spread of 0.79 eV. By axis, it is first reached at 5.18 eV along a, 4.43 eV along b and 4.85 eV along c. In between, the strongest absorption falls back to 0.75 per μm, at 4.82 eV.", "Up to 11 eV, the mean ε₂, smoothed, has peaks of 4.7 at 6.3 eV, 4.1 at 7.7 eV and 3.1 at 10.5 eV.", "The onsets share the error of HSE06's gap. In our tests on crystals other than halides to which it gave 4 to 6 eV, HSE06 missed 14 measured band gaps by 0.4 eV on average, nearly always too narrow, and 28 edges of absorption by as much, either way."]}, "run_times": {"this_property": ["HSE06 single point with band energies (20 atoms, 36 k-points, bands at 6 k-points): 29 s on 16 vCPUs (AMD EPYC).", "r²SCAN single point with independent-particle optics, 2 runs (20 atoms, 72 k-points): 18 s (1 k-point for the optics, 34 empty bands) and 6.3 min (58 empty bands) on 4 vCPUs (AMD EPYC).", "Together these used 34 vCPU-minutes."]}}